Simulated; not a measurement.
{"formula": "C8H10K4O13", "space_group": "C2", "property": "Seebeck coefficient against doping and temperature", "of": {"carriers": "holes"}, "method": {"name": "Boltzmann equation at a constant relaxation time, on r²SCAN's bands with spin–orbit coupling and without rVV10", "program": "The DFT code and BoltzTraP2 26.3.1", "known_error": "In our only tests with gaps over 1 eV in r²SCAN, on three oxides and TiCoSb, whose gaps reach 2.2 eV, it fell short of all 14 measured coefficients, typically by a third. Our checks add no k-points between the lines that a note describes, so a value can occasionally be off by several times what they show, above all where many bands cross near an edge, as in a supercell."}, "notes": ["Each mass is that of one parabolic band with as many holes and the same conductivity or Seebeck coefficient.", "The values without an axis are for grains of all orientations side by side. In so low a symmetry the axes are the conductivity's principal ones, which are found anew at each doping and temperature.", "While one sign of carrier conducts, the coefficient depends on how the relaxation time changes with energy, and not on its length. The second set of values has scattering in proportion to the density of states, which in doped crystals missed measurements by more, nearly always falling short, and sometimes had the wrong sign.", "Doping only moves the Fermi level in the static crystal's bands, which is crude at 10²¹ per cm³. Phonon drag and polarons are left out, and whether the crystal can be so doped or so heated isn't calculated.", "The remaining notes are on the crystal's structure and ground state.", "The gap in r²SCAN+rVV10 is typically 20 to 30% too narrow, by our tests."], "caution": "Some of these results are doubtful; see the notes after them.", "values": {"net_doping_per_cm3": [1e+18, 1e+19, 1e+20, 1e+21], "seebeck_coefficient_microvolt_per_K": {"300 K": [716, 517, 319, 123], "600 K": [766, 568, 369, 169], "900 K": [793, 594, 396, 195]}, "seebeck_coefficient_with_scattering_by_density_of_states_microvolt_per_K": {"300 K": [683, 485, 288, 103], "600 K": [751, 552, 354, 158], "900 K": [781, 583, 384, 185]}, "seebeck_coefficient_by_axis_microvolt_per_K": {"best conducting": {"300 K": [722, 524, 326, 127], "600 K": [768, 570, 371, 170], "900 K": [788, 589, 390, 188]}, "second": {"300 K": [714, 515, 317, 118], "600 K": [755, 557, 358, 155], "900 K": [795, 596, 398, 201]}, "third": {"300 K": [687, 489, 292, 117], "600 K": [781, 582, 385, 196], "900 K": [812, 614, 416, 218]}}, "conductivity_over_relaxation_time_1e18_per_ohm_m_s": {"300 K": [0.0032, 0.032, 0.32, 2.7], "600 K": [0.0021, 0.021, 0.21, 1.9], "900 K": [0.0016, 0.016, 0.16, 1.4]}, "conductivity_over_relaxation_time_by_axis_1e18_per_ohm_m_s": {"best conducting": {"300 K": [0.0056, 0.056, 0.55, 4.9], "600 K": [0.0039, 0.038, 0.38, 3.4], "900 K": [0.0028, 0.028, 0.28, 2.5]}, "second": {"300 K": [0.003, 0.03, 0.29, 2.5], "600 K": [0.0019, 0.019, 0.18, 1.6], "900 K": [0.0013, 0.013, 0.13, 1.2]}, "third": {"300 K": [0.0011, 0.011, 0.11, 0.76], "600 K": [0.00072, 0.0071, 0.071, 0.63], "900 K": [0.00058, 0.0057, 0.057, 0.54]}}, "fermi_level_below_the_valence_band_top_eV": {"300 K": [-0.16, -0.1, -0.04, 0.03], "600 K": [-0.37, -0.25, -0.13, 0.0], "900 K": [-0.6, -0.42, -0.24, -0.05]}, "conductivity_mass_in_electron_masses": {"300 K": [8.7, 8.8, 8.9, 10], "600 K": [13, 13, 13, 15], "900 K": [18, 18, 18, 20]}, "seebeck_mass_in_electron_masses": {"300 K": [5.6, 5.6, 5.5, 4.7], "600 K": [4.1, 4.1, 4.1, 3.6], "900 K": [3.4, 3.4, 3.4, 3.1]}, "highest_power_factor_over_relaxation_time_1e10_W_per_m_K2_s": {"300 K": 4.9, "600 K": 5.5, "900 K": 5.4}, "doping_at_that_power_factor_per_cm3": {"300 K": 5e+20, "600 K": 8e+20, "900 K": 1e+21}, "seebeck_coefficient_at_that_power_factor_microvolt_per_K": {"300 K": 185, "600 K": 193, "900 K": 195}, "gap_of_these_bands_eV": 5.01}, "structure": {"cell": {"a": 15.364, "b": 4.975, "c": 12.489, "beta": 127.84}, "sites": [["K", "4c", 0.1203, 0, 0.3873], ["K", "4c", 0.16, 0.4742, 0.1581], ["H", "4c", 0.0266, 0.9735, 0.9642], ["H", "4c", 0.0163, 0.4726, 0.599], ["H", "4c", 0.1123, 0.9523, 0.6303], ["H", "4c", 0.1424, 0.2594, 0.8114], ["H", "4c", 0.2048, 0.947, 0.0246], ["C", "4c", 0.0582, 0.5706, 0.8336], ["C", "4c", 0.0948, 0.5778, 0.669], ["C", "4c", 0.1417, 0.4799, 0.8114], ["C", "4c", 0.1687, 0.5019, 0.6299], ["O", "2a", 0, 0.0955, 0], ["O", "4c", 0.0379, 0.4811, 0.2478], ["O", "4c", 0.0762, 0.8583, 0.6625], ["O", "4c", 0.0896, 0.7352, 0.9283], ["O", "4c", 0.1816, 0.2556, 0.6205], ["O", "4c", 0.2108, 0.6902, 0.6089], ["O", "4c", 0.2485, 0.5857, 0.9072]], "relaxed_in": "r²SCAN+rVV10", "starting_structure": "a measured one from the Crystallography Open Database"}, "ground_state": {"method": "r²SCAN+rVV10", "program": "dft", "energy_above_hull_meV_per_atom": 124, "magnetic_order": "none"}, "notes_on_the_results": {"notes": ["The holes are so heavy that they may hop rather than move in bands, which the calculation assumes.", "The bands have a gap of 5.01 eV, against a gap of 5.01 eV without spin–orbit coupling.", "Within 0.3 eV of their top, the valence bands have maxima at the zone-boundary point k = (1, 0, −0.5) (one valley) and at the zone-boundary point k = (1, 0, 0) (one valley, in one spin–orbit branch, 0.09 eV lower). Here k is in the reciprocal axes of the conventional cell. Valleys with a barrier of under 15 meV between them count as one. Where the coupling parts the spins, a valley that is named for a point may lie beside it. Where two bands cross, the interpolation can make the crossing look like a valley.", "The sums count the calculated bands' states within 1.2 eV of the band edges, with BoltzTraP2's limit on the Fermi function's argument (fd._FD_XMAX) set to 60. For the second set, our script finds the mean squared velocity at each energy in bins of 0.005 meV, on up to eight randomly shifted k-meshes.", "BoltzTraP2 interpolated the bands from 586 k-points that symmetry leaves distinct, and misses further points near the edges by about 1 meV. The crystal's lattice planes lie up to 9.9 Å apart, so each k-point near a band edge was put on a line of 16 across the zone, at right angles to those planes. As a check, the sums were repeated with lines of half as many, and with a Fourier series that is smoother from one line to the next, each time with other random shifts. That changes the given tables of Seebeck coefficients and conductivities by 2% or less, with a coefficient's size taken as at least 86 μV/K and at most 500.", "The highest power factor is sought among the dopings of 10¹⁷ to 10²¹ per cm³ that give the coefficient the carriers' own sign, and leave the Fermi level within 0.5 eV of the gap. At 900 K it is still rising at one of those limits."]}, "run_times": {"this_property": ["r²SCAN single point (35 atoms, 30 k-points): 21 s on 4 vCPUs (AMD EPYC).", "r²SCAN single point (35 atoms, 108 k-points): 15 s on 16 vCPUs (AMD EPYC).", "r²SCAN single point with band energies, 2 runs (35 atoms, 30 k-points): 19 s (bands at 36 k-points) and 24 s (bands at 82 k-points) on 16 vCPUs (AMD EPYC).", "r²SCAN+SOC single point with band energies, 2 runs (35 atoms, 30 k-points): 47 s (bands at 35 k-points) and 53 s (bands at 43 k-points) on 16 vCPUs (AMD EPYC).", "r²SCAN+SOC single point with band energies, 3 runs (35 atoms, 30 k-points): from 4.8 min (bands at 183 k-points) to 6.0 min (bands at 184 k-points) on 16 vCPUs (Intel Xeon), summing to 17 min.", "BoltzTraP2, band interpolation and Boltzmann transport, 3 runs (35 atoms, 30 bands): from 30 s (298 irreducible k-points) to 43 s (586 irreducible k-points) on 4 vCPUs (AMD EPYC), summing to 1.8 min.", "BoltzTraP2, band interpolation and search for valleys (35 atoms, 30 bands, 42 irreducible k-points): 2 s on 4 vCPUs (AMD EPYC).", "Together these used 5.3 vCPU-hours."]}}